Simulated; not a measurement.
{"formula": "InGa7N8", "space_group": "Cm", "property": "point defect", "of": {"defect": "Mg on In's site"}, "method": {"name": "HSE06 supercell at one k-point, with the atoms held where r²SCAN left them after a search in PBEsol, and corrected for its size", "program": "VASP 6.6.1, with our DFT code for the band gap and the permittivities, and pydefect 0.10.1 for the correction", "known_error": "Only two deep acceptors' levels were checked, which were 0.06 and 0.13 eV deeper than measured."}, "notes": ["Charges from +1 to −1 were calculated, in a supercell of 64 atoms whose images lie 10.0 Å apart. There, at one mean-value k-point, away from Γ, VASP relaxed six defect structures with PBEsol, and then, with r²SCAN, the best at each charge that the defect held. A relaxation stops, often at its first step in the second functional, once it is predicted to gain under 4 meV more in the first or 8 meV in the second, and that gain is counted. One that runs out of steps may have up to 50 meV left. The size correction (after Kumagai and Oba) uses a static permittivity of 10.0 to 11.0 by axis.", "Only the nearest neighbours are listed, so longer bonds may be left out.", "The remaining notes are on the crystal's structure and ground state.", "The gap in r²SCAN is typically 20 to 30% too narrow, by our tests."], "caution": "Some of these results are doubtful; see the notes after them.", "structure": {"cell": {"a": 10.509, "b": 6.455, "c": 7.669, "beta": 133.15}, "sites": [["In", "2a", 0, 0, 0], ["Ga", "2a", 0.0865, 0, 0.6668], ["Ga", "2a", 0.501, 0, 0.0054], ["Ga", "2a", 0.578, 0, 0.6665], ["Ga", "4b", 0.2498, 0.2524, 0.5026], ["Ga", "4b", 0.3363, 0.2496, 0.1729], ["N", "2a", 0.2018, 0, 0.0009], ["N", "2a", 0.2747, 0, 0.6686], ["N", "2a", 0.69, 0, 0.0039], ["N", "2a", 0.7544, 0, 0.6489], ["N", "4b", 0.0246, 0.2636, 0.1807], ["N", "4b", 0.4376, 0.2522, 0.5038]], "relaxed_in": "r²SCAN", "starting_structure": "an ordered model of a disordered alloy, made by putting other elements into a structure from the Materials Project or the Crystallography Open Database and relaxing it with the learned potential PET-OMat"}, "values": {"host_band_gap_eV": 2.69, "stable_charges": [0, -1], "transition_levels": [{"charges": "0/-1", "above_valence_band_eV": 0.12, "below_conduction_band_eV": 2.57, "kind": "shallow acceptor"}]}, "ground_state": {"method": "r²SCAN", "program": "our DFT code", "energy_above_hull_meV_per_atom": 30, "magnetic_order": "none"}, "notes_on_the_results": {"notes": ["VASP then ran HSE06 on two of the defect's structures and on the perfect cell, with the atoms held. Those are the states that were stable in r²SCAN or might become so, and the hybrid hasn't tested any other charge. The valence-band top is the perfect cell's highest level, moved by r²SCAN's step from its k-point to the true top, and the gap of 2.7 eV is HSE06's by our DFT code.", "As the Fermi level rises through the gap, the defect's charge goes from 0 to −1. (0/−1) is shallow: no deeper state of its hole was found, and a hydrogen-like model with a calculated band mass of 0.91 free-electron masses binds it by roughly 0.12 eV. No positive state was found to be stable in the gap.", "Counting from the valence-band top, the study from r²SCAN's energies, in the same gap, has (0/−1) shallow, about 0.12 eV from the valence-band top by a hydrogen-like model.", "At a charge of −1, it has 4 N at 2.02 to 2.04 Å, where In had 4 N at 2.10 Å.", "In HSE06 some of the charge is in a band at a charge of 0, so that state is left out.", "These further numbers aren't settled. A state at a charge of 0 isn't counted, since some of the charge is in a band. If it is counted, then by HSE06's own states, at 0 and −1, (0/−1) lies 0.30 eV above the valence-band top. The energy of so spread a hole depends on the cell. At its one k-point, the perfect crystal's highest filled level lies 0.12 eV below the valence-band top, and the hole gains up to 0.17 eV by exchange with itself.", "A shallow level's depth isn't the hybrid's own, since the model takes its mass and permittivity from the study in r²SCAN. HSE06 often makes so wide a gap too narrow, by a few tenths of an eV or, in the widest, by over 2 eV, so levels may lie further from one edge or both than is given, and one just inside the true gap may be missed."]}, "run_times": {"this_property": ["Our DFT code, r²SCAN single point (16 atoms, 45 k-points): 10 s on 4 vCPUs (AMD EPYC).", "Our DFT code, HSE06 single point (16 atoms, 45 k-points): 62 s on 16 vCPUs (AMD EPYC).", "Our DFT code, r²SCAN single point with band energies (16 atoms, 100 k-points, bands at 4 k-points): 15 s on 4 vCPUs (AMD EPYC).", "Our DFT code, r²SCAN DFPT Γ-point phonons, permittivity and Born charges with their ground state (16 atoms, 96 k-points, 336-point k-mesh for the density and further k-points of its own for the field's response): 2.1 min on 16 vCPUs (AMD EPYC).", "pydefect, finite-size charge corrections, 8 runs: 2 s each on 4 vCPUs, summing to 16 s.", "Its runs, timed or not, include those on the perfect crystal, and the semilocal search for the defect's structures."]}}